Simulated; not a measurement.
{"formula": "SrNiSi3", "space_group": "I4mm", "property": "surface energy and work function", "of": {"face": "(0 0 1)", "terminations": ["Sr, with Si at 0.95 Å beneath it as cut", "Ni, with 2 Si at 1.03 Å beneath it as cut"]}, "method": {"name": "r²SCAN on a slab", "program": "dft", "known_error": "In our r²SCAN tests, work functions were 0.2 eV too low on average and up to 0.7 (37 faces of 16 crystals), and five elements' mean surface energies within 21% of measurement; compounds' are untested."}, "notes": ["The slab has no spin, so any moment that Ni would take up at the face is left out.", "The surface stress is rough: in our test on one face of a metal, it went from 0.8 to 1.9 N/m with the mesh and the thickness.", "The cut breaks 22.9 Sr–Ni (3.28 Å), 22.9 Sr–Si (3.22 Å) and 5.7 Ni–Si (2.37 Å) bonds per nm², for the two new faces together.", "The slab's two sides differ, so its energy and stress are their means, and any pair of numbers is in the order of the terminations.", "The slab is bare and stoichiometric. A learned potential (PET-OMat) chose its cut and starting positions, from which r²SCAN relaxed it, with its middle held. A reconstruction may have been missed, and no other thickness was tried."], "caution": "Some of these results are doubtful; see the notes after them.", "values": {"mean_surface_energy_J_per_m2": 1.23, "work_function_eV": [2.17, 4.65], "mean_tensile_surface_stress_averaged_over_directions_N_per_m": 0.4, "outer_atoms_move_out_from_slab_middle_A": [{"Sr": -0.08}, {"Ni": -0.12}]}, "structure": {"cell": {"a": 4.175, "c": 9.765}, "sites": [["Sr", "2a", 0, 0, 0], ["Ni", "2a", 0, 0, 0.3543], ["Si", "2a", 0, 0, 0.5969], ["Si", "4b", 0, 0.5, 0.2492]], "relaxed_in": "r²SCAN", "starting_structure": "a calculated one from the Materials Project", "slab": {"atoms": 15, "thickness_A": 14.6, "surface_cell": {"a": 4.18, "b": 4.18, "gamma": 90.0}}}, "ground_state": {"method": "r²SCAN", "program": "dft", "energy_above_hull_meV_per_atom": 15, "magnetic_order": "none"}, "notes_on_the_results": {"notes": ["The final run, on a finer mesh than the relaxation's, leaves forces of up to 0.16 eV/Å, so the moves are rough.", "Another cut of this face gives 1.24 J/m², as the mean of its two sides."]}, "run_times": {"this_property": ["The learned potential PET-OMat, first guess at the structure, which DFT may not use (5 atoms): 7 s on 4 vCPUs (Intel Xeon).", "The learned potential PET-OMat, screening and relaxations of candidate slabs, 3 runs (at most 112 atoms): from 25 s (1 face) to 2.9 min (12 faces) on 16 vCPUs, summing to 3.9 min.", "r²SCAN relaxation in a fixed cell, 5 runs (cell with vacuum): from 12 s (15 atoms, 81 k-points, 5 steps) to 93 s (40 atoms, 35 k-points, 5 steps) on 16 vCPUs (AMD EPYC), summing to 3.9 min.", "r²SCAN single point, 7 runs: from 35 s (10 atoms, 1,400 k-points) to 1.9 min (40 atoms, 70 k-points, cell with vacuum) on 16 vCPUs (AMD EPYC), summing to 6.3 min.", "r²SCAN single point, 3 runs: from 18 s (15 atoms, 169 k-points, cell with vacuum) to 32 s (5 atoms, 2,873 k-points) on 4 vCPUs (AMD EPYC), summing to 79 s.", "Together these used 3.8 vCPU-hours.", "These runs were for 5 cuts of its faces together."]}}